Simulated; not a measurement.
{"formula": "WRh6Pt2", "space_group": "C2/m", "property": "band gap", "method": {"name": "HSE06, without phonons or spin–orbit coupling", "program": "dft", "known_error": "In our tests HSE06 closed several narrow gaps, of up to 0.3 eV, and an optical one of 0.75 eV. A zero can also be false where the real crystal has a lower symmetry."}, "structure": {"cell": {"a": 8.589, "b": 3.852, "c": 8.144, "beta": 108.09}, "sites": [["W", "2a", 0, 0, 0], ["Rh", "4i", 0.0007, 0, 0.3298], ["Rh", "4i", 0.3351, 0, 0.1106], ["Rh", "4i", 0.3384, 0, 0.449], ["Pt", "4i", 0.3357, 0, 0.7789]], "relaxed_in": "r²SCAN", "starting_structure": "a calculated one from the Alexandria database"}, "values": {"band_gap_eV": 0.0, "band_gap_with_spin_orbit_eV": null}, "ground_state": {"method": "r²SCAN", "program": "dft", "energy_above_hull_meV_per_atom": 29, "band_gap_eV": 0.0, "band_gap_with_spin_orbit_eV": 0.0, "magnetic_order": "none"}, "notes_on_the_results": {"notes": ["HSE06 with spin–orbit coupling wasn't run, since so plain a metal would have no gap with it either."]}, "run_times": {"this_property": ["HSE06 single point with band energies (9 atoms, 144 k-points, bands at 14 k-points): 28 s on 16 vCPUs (AMD EPYC)."]}}